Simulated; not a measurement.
{"formula": "Ni2PdAs", "space_group": "Cmcm", "property": "plasma frequency and Fermi velocity", "method": {"name": "r²SCAN", "program": "The DFT code and BoltzTraP2 26.3.1", "known_error": "In our tests on 28 metals, its plasma frequencies missed the measured ones by 13% in the median and were mostly too high, most of all in the magnets Fe and FeSn, at 1.7 and 2.6 times the measured."}, "notes": ["BoltzTraP2 interpolated the bands from 872 irreducible k-points. The sums over the Fermi surface are at 300 K, without spin–orbit coupling. The plasma frequency is Drude's, unscreened. All electrons are taken to have one mean free path λ, which isn't calculated. Correlations that make electrons heavier are left out."], "values": {"plasma_frequency_eV": 4.37, "rms_fermi_velocity_1e5_m_per_s": 4.53, "resistivity_times_mean_free_path_1e-16_ohm_m2": 12.2, "lowest_plasma_frequency_eV": 3.8, "highest_plasma_frequency_eV": 5.04, "resistivity_times_mean_free_path_along_best_axis_1e-16_ohm_m2": 9.12, "resistivity_times_mean_free_path_along_worst_axis_1e-16_ohm_m2": 16.3}, "structure": {"cell": {"a": 3.592, "b": 8.679, "c": 6.621}, "sites": [["Ni", "8f", 0, 0.1396, 0.0529], ["Pd", "4c", 0, 0.4441, 0.25], ["As", "4c", 0, 0.7291, 0.25]], "relaxed_in": "r²SCAN", "starting_structure": "a calculated one from the Alexandria database"}, "ground_state": {"method": "r²SCAN", "program": "dft", "energy_above_hull_meV_per_atom": 23, "magnetic_order": "none"}, "notes_on_the_results": {"notes": ["The plasma frequency is 5.04 eV along b, 4.17 along a and 3.80 along c, with a root mean square of 4.37. On their own k-mesh, these sums have 0.46 states per eV and atom at the Fermi level.", "The resistivity times λ is 9.12 × 10⁻¹⁶ Ω m² along b, 13.2 along a and 16.3 along c, with a harmonic mean of 12.2."]}, "run_times": {"this_property": ["r²SCAN single point with band energies (8 atoms, 480 k-points, bands at 144 k-points): 23 s on 4 vCPUs (AMD EPYC).", "r²SCAN single point with band energies, 4 runs (8 atoms, 480 k-points): from 11 s (bands at 320 k-points) to 20 s (bands at 872 k-points) on 16 vCPUs (AMD EPYC), summing to 66 s.", "BoltzTraP2, band interpolation and Boltzmann transport, 3 runs (8 atoms, 5 bands): from 6 s (144 irreducible k-points) to 9 s (872 irreducible k-points) on 4 vCPUs (AMD EPYC), summing to 21 s.", "Together these used 21 vCPU-minutes."]}}